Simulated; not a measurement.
{"formula": "Mg14ZnNiO16", "space_group": "P4/mmm", "property": "magnetic ground state among collinear orders", "method": {"name": "r²SCAN+U (U = 2.4 eV on Ni)", "program": "dft", "known_error": "On oxides and halides with a U in our tests, it told rightly whether a magnet has a net moment or is an antiferromagnet in 158 of 184, missed measured ordered moments by 0.3 μB on average, and gave an order to 10 of 11 that really have none. Its competing phases and elements may have used any of our builds. Put on one zero, their energies agreed within 0.13 meV per atom in nine of ten, but about one magnetic run in fifty ended in another state."}, "notes": ["The moments are spins alone, and a site's is that within a sphere whose radius is about 0.4 of its atom's shortest bond.", "A label such as O6 counts that element's sites, in the structure's order.", "In our tests on oxides of divalent Mn or Ni, the gap in r²SCAN with a U was mostly too narrow, by up to 1.8 eV."], "caution": "Some of these results are doubtful; see the notes after them.", "structure": {"cell": {"a": 8.413, "c": 4.208}, "sites": [["Mg", "2e", 0, 0.5, 0.5], ["Mg", "4k", 0.2505, 0.2505, 0.5], ["Mg", "4l", 0.2501, 0, 0], ["Mg", "4n", 0.251, 0.5, 0], ["Zn", "1b", 0, 0, 0.5], ["Ni", "1d", 0.5, 0.5, 0.5], ["O", "1a", 0, 0, 0], ["O", "1c", 0.5, 0.5, 0], ["O", "2f", 0, 0.5, 0], ["O", "4j", 0.25, 0.25, 0], ["O", "4m", 0.2532, 0, 0.5], ["O", "4o", 0.2492, 0.5, 0.5]], "relaxed_in": "r²SCAN+U (U = 2.4 eV on Ni)", "starting_structure": "a calculated one from the Materials Project"}, "values": {"magnetic_order": "antiferromagnetic", "kind_of_order_is_decided_in_this_method": true, "net_moment_μB_per_formula_unit": 0.0, "site_moments_μB": {"Ni": [1.68, -1.68], "O6": [0.04, -0.04]}, "list_of_orders": [{"order": "the ground state's order (spins opposed in all of the Ni–Ni pairs at 4.21 Å and half at 8.41 Å)", "energy_meV_per_magnetic_atom": -47}, {"order": "spins opposed in all of the Ni–Ni pairs at 4.21 Å and all at 8.41 Å", "energy_meV_per_magnetic_atom": -47}, {"order": "spins opposed in all of the Ni–Ni pairs at 4.21 Å and none at 8.41 Å", "energy_meV_per_magnetic_atom": -47}, {"order": "parallel spins", "energy_meV_per_magnetic_atom": 0}]}, "ground_state": {"method": "r²SCAN+U", "program": "dft", "energy_above_hull_meV_per_atom": 7}, "notes_on_the_results": {"notes": ["By their coarse meshes of k-points, the list's energies can be several meV off.", "Spins are opposed in all of the Ni–Ni pairs at 4.21 Å. The spins form alternating (101) layers, 3.8 Å apart. The pairs that O bridges at over 140° are Ni–O–Ni at 4.21 Å (180°), all opposed.", "This is the lowest state found from seven collinear starts. The list's distances and energies, per Ni, are from rougher runs with fewer k-points, on the structure relaxed from parallel spins. With the full k-points, and relaxed only where that promised a gain, this state lies 47 meV per Ni below parallel spins. Relaxing this order promised next to no gain, so its structure is the one to which the parallel start relaxed. The list leaves out further states, from 0.0 up."]}}